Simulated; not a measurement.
{"formula": "SiAs", "space_group": "C2/m", "property": "point defect", "of": {"defect": "O on As's site", "site": ["As", "4i", 0.3342, 0, 0.3282]}, "method": {"name": "DD-RSH-CAM supercell at one k-point, with the atoms held where r²SCAN+rVV10 left them after a search in PBEsol, and corrected for its size", "program": "VASP 6.6.1, with our DFT code for the band gap and the permittivities, our DFT code for the step to the valence-band top, and pydefect 0.10.1 for the correction", "known_error": "Seventeen donors' levels were 0.19 eV from measured ones on average, but the six deeper than 0.1 eV were 0.4 off and the worst 1.7. Any check of this hybrid's levels against measurement, here or in the notes, used r²SCAN's step from the supercell's highest filled level to the valence-band top. None was repeated with the hybrid's own step, which is used here. That step is calculated in our DFT code, and is taken to be the same in VASP."}, "notes": ["Only the nearest neighbours are listed, so longer bonds may be left out.", "The remaining notes are on the crystal's structure and ground state.", "The gap in r²SCAN+rVV10 is typically 20 to 30% too narrow, by our tests."], "caution": "Some of these results are doubtful; see the notes after them.", "values": {"host_band_gap_eV": 1.58, "stable_charges": [1, -1], "transition_levels": [{"charges": "+1/-1", "above_valence_band_eV": 0.4, "below_conduction_band_eV": 1.18}]}, "structure": {"cell": {"a": 16.235, "b": 3.67, "c": 9.63, "beta": 107.04}, "sites": [["Si", "4i", 0.0665, 0, 0.0901], ["Si", "4i", 0.2629, 0, 0.7063], ["Si", "4i", 0.368, 0, 0.5853], ["As", "4i", 0.0383, 0, 0.322], ["As", "4i", 0.3342, 0, 0.3282], ["As", "4i", 0.3496, 0, 0.9524]], "relaxed_in": "r²SCAN+rVV10", "starting_structure": "a calculated one from the Open Quantum Materials Database"}, "ground_state": {"method": "r²SCAN+rVV10", "program": "our DFT code", "energy_above_hull_meV_per_atom": 0, "magnetic_order": "none"}, "notes_on_the_results": {"notes": ["Charges from +1 to −1 were calculated, in a supercell of 48 atoms whose images lie 9.8 Å apart. There, at one mean-value k-point, away from Γ, VASP relaxed eleven defect structures with PBEsol, and then, with r²SCAN+rVV10, the best at each charge that the defect held. A relaxation stops, often at its first step in the second functional, once it is predicted to gain under 4 meV more in the first or 8 meV in the second, and that gain is counted. One that runs out of steps may have up to 50 meV left. The size correction (after Kumagai and Oba) uses a static permittivity of 7.7 to 11.7 by axis. Of three sites it is on the one that is lowest at a charge of +1, by 0.07 and 0.14 eV in PBEsol. Its other charges were started only there, and on another site its levels may differ.", "VASP then ran DD-RSH-CAM on three of the defect's structures and on the perfect cell, with the atoms held. Those are the states that were stable in r²SCAN or might become so, and the hybrid hasn't tested any other charge. The valence-band top is the perfect cell's highest level, moved by DD-RSH-CAM's own step from its k-point to the true top, and the gap of 1.6 eV is DD-RSH-CAM's by our DFT code. The step from the perfect cell's highest filled level to the valence-band top is 0.51 eV, by two DD-RSH-CAM runs in our DFT code on r²SCAN+rVV10's structures: the perfect supercell at its one k-point, and the crystal's own cell on a k-mesh. Having only one k-point shifts that level, usually downwards through the exact exchange, and counting the step from it cancels that error. DD-RSH-CAM's share of exact exchange falls from 100% at short range to 11% at long range, which is the inverse of the crystal's electronic permittivity, and is half way between at 0.4 Å.", "As the Fermi level rises through the gap, the defect's charge goes from +1 to −1. (+1/−1) lies 0.40 eV above the valence-band top and 1.18 eV below the conduction-band bottom. It takes more than one electron at once (negative U), and there the charge 0 lies 0.31 eV higher by a hydrogen-like estimate.", "Counting from the valence-band top, the study from r²SCAN+rVV10's energies, in HSE06's gap of 1.5 eV, has (+1/−1) at 0.31 eV. That puts (+1/−1) 1.22 eV below HSE06's conduction-band bottom.", "At a charge of +1, it has 3 Si at 1.85 to 1.90 Å, where As had 3 Si at 2.38 Å, and lies 1.1 Å off the site. At a charge of −1, it has 2 Si at 1.66 to 1.70 Å, where As had 3 Si at 2.38 Å (of which 1 Si is now 2.87 Å away), and lies 1.0 Å off the site, and one Si atom has moved 0.7 Å towards the defect's site."]}, "run_times": {"this_property": ["Our DFT code, r²SCAN DFPT permittivity and Born charges with their ground state (12 atoms, 96 k-points, further k-points of its own for the field's response): 2.9 min on 4 vCPUs (Intel Xeon Platinum 8559C).", "Our DFT code, RPA@r²SCAN dielectric matrix at one q-point with its ground state (12 atoms, 3 k-points, 1,144 empty bands, 150 eV screening cutoff): 20 s on 16 vCPUs (AMD EPYC).", "Our DFT code, DD-RSH-CAM single point (12 atoms, 60 k-points): 1.8 min on 16 vCPUs (AMD EPYC).", "Our DFT code, DD-RSH-CAM's screened stand-in single point with band energies (12 atoms, 60 k-points, bands at 4 k-points): 2.5 min on 16 vCPUs (AMD EPYC).", "Our DFT code, r²SCAN single point, 2 runs (12 atoms): 6 s (36 k-points) and 26 s (144 k-points) on 4 vCPUs (Intel Xeon).", "Our DFT code, r²SCAN single point with band energies, 5 runs (12 atoms): from 7 s (36 k-points, bands at 15 k-points) to 22 s (36 k-points, bands at 90 k-points) on 4 vCPUs, summing to 61 s.", "Our DFT code, HSE06 single point with band energies (12 atoms, 60 k-points, bands at 4 k-points): 1.9 min on 16 vCPUs (AMD EPYC).", "Our DFT code, r²SCAN DFPT Γ-point phonons, permittivity and Born charges with their ground state (12 atoms, 96 k-points, further k-points of its own for the field's response): 77 s on 16 vCPUs (AMD EPYC).", "pydefect, finite-size charge corrections, 12 runs: 2 to 3 s each on 4 vCPUs (AMD EPYC), summing to 27 s.", "Our DFT code, DD-RSH-CAM single point of the perfect supercell for the step to the valence-band top (48 atoms, 1 k-point): 21 s on 16 vCPUs (Intel Xeon).", "Our DFT code, DD-RSH-CAM single point with band edges for the step to the valence-band top (12 atoms, 84 k-points): 1.8 min on 16 vCPUs (Intel Xeon).", "Its runs, timed or not, include those on the perfect crystal, and the semilocal search for the defect's structures."]}}